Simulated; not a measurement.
{"formula": "Hf2V3Al", "space_group": "R-3m", "property": "magnetic ground state among collinear orders", "method": {"name": "r²SCAN", "program": "dft", "known_error": "On metals of V to Ni other than oxides and halides in our tests, it told rightly whether a magnet has a net moment or is an antiferromagnet in 82 of 96, made strong magnets' net moments 14% too large on average, and gave moments to 13 of 22 that have no magnetic order. Its competing phases and elements may have used any of our builds. Put on one zero, their energies agreed within 0.13 meV per atom in nine of ten, but about one magnetic run in fifty ended in another state."}, "notes": ["The moments are spins alone, and a site's is that within a sphere whose radius is about 0.4 of its atom's shortest bond.", "The values with spin–orbit coupling rest on a further run, with no atom moved and the spins started along c. All the others leave it out.", "Plain r²SCAN's moments in the antiferromagnetic metals that we tested were about right where the measured ones are large, but 1 to 2 μB too high where those are about 2 μB or less. Plain r²SCAN also gives moments, small or large, to many metals that have no magnetic order."], "caution": "Some of these results are doubtful; see the notes after them.", "structure": {"cell": {"a": 5.156, "c": 13.288}, "sites": [["Hf", "6c", 0, 0, 0.378], ["V", "9d", 0.5, 0, 0.5], ["Al", "3a", 0, 0, 0]], "relaxed_in": "r²SCAN", "starting_structure": "a calculated one from the Alexandria database"}, "values": {"magnetic_order": "antiferromagnetic", "kind_of_order_is_decided_in_this_method": true, "net_moment_μB_per_formula_unit": 0.0, "site_moments_μB": {"Hf": [0.16, -0.16], "V": [1.2, -1.2, 1.16, -1.16]}, "with_spin_orbit": {"sizes_of_spin_moments_μB": {"Hf": 0.15, "V": 1.17}}, "without_it_on_the_same_k_points": {"sizes_of_spin_moments_μB": {"Hf": 0.15, "V": 1.17}}, "list_of_orders": [{"order": "spins opposed in 2/3 of the V–V pairs at 2.59 Å, 2/3 at 4.48 Å, 1/3 at 4.64 Å and none at 5.17 Å", "energy_meV_per_magnetic_atom": -9.0}, {"order": "spins opposed in 2/3 of the V–V pairs at 2.59 Å, 2/3 at 4.48 Å, 2/3 at 4.64 Å and none at 5.17 Å", "energy_meV_per_magnetic_atom": -6.7}, {"order": "the ground state's order (spins opposed in 2/3 of the V–V pairs at 2.59 Å, 1/3 at 4.48 Å, 2/3 at 4.64 Å and 2/3 at 5.17 Å)", "energy_meV_per_magnetic_atom": -1.3}, {"order": "parallel spins", "energy_meV_per_magnetic_atom": 0}]}, "ground_state": {"method": "r²SCAN", "program": "dft", "energy_above_hull_meV_per_atom": 48}, "notes_on_the_results": {"notes": ["By their coarse meshes of k-points, the list's energies can be several meV off.", "Spins are opposed in 2/3 of the V–V pairs at 2.58 Å.", "This is the lowest state found from nine collinear starts. The list's distances and energies, per V, are from rougher runs with fewer k-points, on the structure relaxed from parallel spins. With the two compared states relaxed and with the full k-points, this state lies 17.8 meV per V below parallel spins. The order that is lowest in the list ends 5.4 meV per V above this one. The list leaves out further states, from +3.2 up.", "In its magnetic order, a distortion strains the crystal by up to 1.5% and shifts atoms by up to 0.09 Å, which is averaged out in the structure that is given."]}}